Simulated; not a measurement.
{"title": "A matched pair for the selective deposition of TiN: TiBr₄, with aniline as the inhibitor, on Cu(111) and on SiOCH", "precursor": "TiBr₄ [titanium tetrabromide]", "inhibitor": "aniline", "co-reactant": "NH₃ [ammonia]", "series": ["Selective deposition: each precursor, after aniline, on two surfaces. The first is bare Cu(111), and the second is methylated amorphous SiO₂ (a model of SiOCH), with 2.8 Si–CH₃ and 1.4 OH per nm²"], "method": "Plane-wave PAW DFT, on periodic slabs. Learned potentials quenched any glass and proposed the poses and paths, and r²SCAN+rVV10 refined the lowest, so it gives the structures, bond lengths and charges. The other functionals' energies are single points on those structures, with hybrids only where the slab has a gap. A lower pose or path may exist, and only a few sorts of first reaction were searched. On a layer those were up to three sorts at what is left of the surface, and one attack on the inhibitor.", "known_errors": "Such calculations failed our test of whether they predict a measured selectivity. A kinetic rule, which we fixed beforehand, turned their energies into a call of growth on one surface, on the other, or with no selectivity. It was right for 22 of 50 published cases (44%), where always saying “no selectivity” is right for 25. Of the 25 selective cases it got 6 and had 3 backwards, and it called 9 of the other 25 selective. Where all the functionals agreed it was right for 19 of 38. On 24 further cases it got 11, as does that same guess. This tests the slabs, the energies and that rule together, and says nothing of any one energy's accuracy. The simpler comparisons of rates that are given here weren't tested themselves, and neither they nor the methods' agreement should be read as a forecast of whether or where a film grows. Each surface is one small, ideal patch, which is taken to stay as it is. A rate is that of the most reactive site that was found, however scarce, so a face with few such sites can seem as reactive as one with many. Steps, grain boundaries, dirt, later reactions, the precursor's decomposition in the gas and the growth of nuclei are left out, so a ratio of first steps' rates isn't a film's selectivity. This method's transition states missed our check against measurements: r²SCAN+rVV10 put 18 of 19, mostly of small molecules on silicon and metals, lower against the gas than experiments do, and was off by 0.38 eV on average (76% of their mean size, or 3.7 decades in a rate at 250 °C), and rev-vdW-DF2 by 0.30 eV (59%). A second check judged r²SCAN+rVV10's mean errors by pass marks that we fixed beforehand. Its measurements are mostly of small molecules, and its desorptions mostly of weakly bound ones, near 200 K. The 55 free-energy barriers to desorption from metals were 22% off, mostly too high, which passes, but is no better than guessing one value for all (rev-vdW-DF2 was 30% off, mostly too low, and misses). Without Au and Ag r²SCAN+rVV10's error is 32%, which would miss. The 31 on bare oxides and graphite were 18% off, which passes (rev-vdW-DF2 was 29% off, and misses). The 20 prefactors of desorption were 1.5 decades off, mostly too high, which only just passes, but is no better than guessing one value for all. The 16 free-energy barriers to a first reaction on metals were 26% off, mostly too low, which misses (rev-vdW-DF2 was 26% off, mostly too low, and misses). The 14 free-energy barriers to a layer's decomposition on metals were 51% off, mostly too high, which misses, and is no better than guessing one value for all (rev-vdW-DF2 was 50% off, and misses). The worst was four times too high, in a perfect layer that left its fragments no free site, and 3 more layers gave no value. The 10 chances that a precursor reacts at a collision were 4.2 decades off, too high in 8, which misses, and is no better than guessing one value for all (rev-vdW-DF2 was 4.0 decades off, too high in 8, and misses). About half of those references are our estimates from the dose that saturates a face, whereas the calculation is for its best site. The 12 chances that H₂ or CH₄ reacts at a collision with a metal were 1.6 decades off, too high in 12, which passes (rev-vdW-DF2 was 1.0 decades off, too high in 10, and passes). The 43 full layers' densities were 27% off, which misses. On metals the outcome was right for 42 of 43 molecules that react on heating, and 18 of 27 that leave whole, which misses. Another 5 of its slowest cases hadn't ended. No rate was checked for a precursor of Mo, Ru or Hf, on a native oxide, or for any precursor on a layer. The SiOCH slab may not be in its lowest form. ", "definitions": "Energies are electronic ones, in eV, with no zero-point term. A binding energy, a top and a reaction energy count from the surface and the molecule apart, and are negative where they lie lower. A reaction's top is its highest saddle, or what stands in for one, and its products may lie higher still. Its barrier is that top above the whole molecule's bound state, as it's given. No barrier was searched between that state and the gas or a path's start, so the desorption barrier is taken as the binding's size. A reaction's values are those of the site where its path was followed, and its product may lie lower at another. A table of the fastest reaction's rates takes each method's own fastest at each temperature. But on a layer each reaction's way in from the gas was followed too, and gives the top where it's the harder step. A layer's loss counts from the intact layer, with any co-reactant apart. It's that of one of the better-held molecules, so a weaker one may go sooner, and the last ones later. A method that has no value for it is given r²SCAN+rVV10's in the fates. Those and the uptakes are a freshly dosed layer's, before any co-reactant. A star marks what is bound to the surface, and ·H a molecule or ligand that has taken up a hydrogen.", "rates": {"about": "Rates are by transition-state theory, from each named method's energies on r²SCAN+rVV10's structures, with a value for each temperature. The spread is the range of the methods' logarithms. rev-vdW-DF2 and optB88-vdW are close kin, so their agreement shows little. Gases are ideal, with their translation, rigid rotation, symmetry number and spin. Calculated vibrations are r²SCAN+rVV10's harmonic ones, of the whole molecule and of the surface's light atoms that it engages. A small imaginary one counts as real, and any under 50 cm⁻¹ is raised to that. Vibrations from the clean face are r²SCAN+rVV10's harmonic ones for the same sort of state without the inhibitor, so they leave out any entropy that crowding takes. Estimated vibrations come from a rule of ours, which turns a gas's rigid motions into soft vibrations and is fitted to calculated ones, so their prefactors are only typical ones. On 919 calculated states, most of them outside that fit, it misses the free energy's thermal part by 12% on average (about 13-fold in a rate at 280 °C), and by far more with bulky ligands, so it's shifted to match a like calculated state where there is one. Every site is taken to cover 0.2 nm², to match the calculated one, to ignore its neighbours and to trap each molecule that strikes it while it's empty. Desorption follows from that by detailed balance. “At once” marks a constant over kT/h, about 10¹³ s⁻¹, where this theory fails and no spread is given. A reaction's rate is how fast an unreacted site is converted for good, if that were its only reaction. A product can fall back until its by-product leaves, or until a further step uses it up, which is assumed to take a second. Only the time that a site spends unreacted is counted, so a rate can exceed that step's. A layer's group that leaves as a molecule counts as lost only once it's in the gas. An H atom that splits off an arriving molecule on a metal is assumed not to return. The rate includes the wait for a molecule, so it can't exceed the collisions, and methods that all reach that limit may still differ on the barrier. Tunnelling, other conformers and a weakly bound molecule's free gliding are left out, so the spread isn't the whole error. These are single steps on an ideal face, and not rates of growth.", "celsius": [250, 400, 550], "pressures_Pa": {"precursor": 10, "inhibitor": 100, "co-reactant": 100}}, "surfaces": {"Cu(111)": {"is": "bare Cu(111)", "work_function_eV": {"r²SCAN+rVV10": 4.93}}, "SiOCH": {"is": "methylated amorphous SiO₂ (a model of SiOCH), with 2.8 Si–CH₃ and 1.4 OH per nm²", "note": "This is one patch of 1.5 nm² of one glass, whose sites differ from each other and from other patches'. It has strained small rings, and hollows about 5 Å deep. Its methyls are all on top, where a real low-k film also has them inside, and often pores.", "slab's_band_edges_from_the_vacuum_eV": {"r²SCAN+rVV10": {"highest_filled": -7.73, "lowest_empty": -1.43}, "HSE06-D3(BJ)": {"highest_filled": -8.57, "lowest_empty": -1.24}}}}, "precursor_on_the_clean_surfaces": {"Cu(111)": {"cell": "0.88 nm², 64 atoms before the gas, 4×4 k-points and 510 eV", "whole_molecule": {"held_by": "1 bond between its Ti and the face's Cu and 6 bonds between its Br and the face's Cu", "shortest_distances_Å": {"its Ti to the face's Cu": 2.32, "its Br to the face's Cu": 2.55}, "its_most_stretched_bond": "Ti–Br, by 11%", "bader_charge_of_the_bound_molecule_e": -0.5, "binding_energy_eV": {"r²SCAN+rVV10": -1.97, "rev-vdW-DF2": -1.31, "optB88-vdW": -1.33, "spread": "0.66 eV (34%)"}, "vibrations": "calculated", "desorption": {"log10_prefactor_per_second_at_400_C": 16.6, "log10_rate_constant_per_second": {"r²SCAN+rVV10": [-1.0, 3.0, 5.4], "rev-vdW-DF2": [5.3, 7.8, 9.4], "optB88-vdW": [5.1, 7.7, 9.3], "spread": [6.3, 4.8, 4.0]}}}, "fastest_reaction_by_r²SCAN+rVV10_at_400_C": {"equation": "TiBr₄ → TiBr₃* + Br*", "doubts": ["Some of these results are doubtful; see the notes after them."], "sort": "scission of its Ti–Br bond", "lengths_at_its_top_Å": {"Ti–Br, parting": 3.02}, "bader_charge_of_the_gas's_atoms_at_its_end_e": -0.39, "reaction_energy_eV": {"r²SCAN+rVV10": -1.98, "rev-vdW-DF2": -1.34, "optB88-vdW": -1.38, "spread": "0.64 eV (32%)"}, "vibrations": "calculated", "log10_prefactor_per_second_at_400_C": 12.6, "notes_on_the_results": {"doubts": ["By r²SCAN+rVV10 at 400 °C its product mostly falls back, so its rate rests on the assumed further step, and would be higher if that is quicker, as when its parts move apart on the metal or one of them desorbs.", "A path with a saddle 0.15 eV lower was passed over, for its poorer product or its other stages."]}}}, "SiOCH": {"cell": "1.45 nm², 109 atoms before the gas, 1×1 k-points and 540 eV", "whole_molecule": {"held_by": "1 bond between its Ti and the face's O and 1 hydrogen bond between its Br and the face's H", "shortest_distances_Å": {"its Ti to the face's O": 2.3, "its Br to the face's H": 2.41}, "its_most_stretched_bond": "Ti–Br, by 4%", "bader_charge_of_the_bound_molecule_e": 0.01, "binding_energy_eV": {"r²SCAN+rVV10": -0.57, "rev-vdW-DF2": -0.42, "optB88-vdW": -0.64, "HSE06-D3(BJ)": -0.76, "ωB97M-V": -0.63, "spread": "0.34 eV (60%)"}, "vibrations": "calculated", "desorption": {"log10_rate_constant_per_second": {"r²SCAN+rVV10": [13.0, "at once", "at once"], "rev-vdW-DF2": ["at once", "at once", "at once"], "optB88-vdW": [12.3, "at once", "at once"], "HSE06-D3(BJ)": [11.2, 12.6, "at once"], "ωB97M-V": [12.5, "at once", "at once"]}}}, "fastest_reaction_by_r²SCAN+rVV10_at_400_C": {"equation": "O–H* + TiBr₄ → O–TiBr₃* + HBr", "sort": "exchange of its Br with the face's O–H", "lengths_at_its_top_Å": {"O–H, parting": 1.28, "H–Br, forming": 1.62, "Ti–O, forming": 1.9}, "reaction_energy_with_the_by_product_in_the_gas_eV": {"r²SCAN+rVV10": -0.19, "rev-vdW-DF2": -0.17, "optB88-vdW": -0.3, "HSE06-D3(BJ)": -0.38, "ωB97M-V": -0.34, "spread": "0.21 eV (111%)"}, "the_same_with_the_product_settled_to_a_lower_form_which_the_rates_do_not_use_eV": {"r²SCAN+rVV10": -0.29, "rev-vdW-DF2": -0.27, "optB88-vdW": -0.43, "HSE06-D3(BJ)": -0.52, "ωB97M-V": -0.45, "spread": "0.25 eV (86%)"}, "desorption_barrier_of_the_by_product_eV": {"r²SCAN+rVV10": 0.31, "rev-vdW-DF2": 0.29, "optB88-vdW": 0.4, "HSE06-D3(BJ)": 0.39, "ωB97M-V": 0.33, "spread": "0.11 eV (35%)"}, "vibrations": "calculated", "log10_prefactor_per_second_at_400_C": 12.9}}}, "inhibitor_on_the_clean_surfaces": {"Cu(111)": {"cell": "0.88 nm², 64 atoms before the gas, 4×4 k-points and 510 eV", "whole_molecule": {"held_by": "1 bond between its N and the face's Cu", "shortest_distances_Å": {"its N to the face's Cu": 2.21}, "bader_charge_of_the_bound_molecule_e": 0.06, "binding_energy_eV": {"r²SCAN+rVV10": -1.18, "rev-vdW-DF2": -0.86, "optB88-vdW": -0.96, "spread": "0.32 eV (27%)"}, "vibrations": "calculated", "desorption": {"log10_prefactor_per_second_at_400_C": 16.9, "log10_rate_constant_per_second": {"r²SCAN+rVV10": [6.8, 9.1, 10.5], "rev-vdW-DF2": [9.8, 11.4, 12.4], "optB88-vdW": [8.9, 10.7, 11.8], "spread": [3.0, 2.3, 1.9]}}}, "fastest_reaction_by_r²SCAN+rVV10_at_400_C": {"equation": "aniline → NHPh* + H*, by N–H scission", "doubts": ["Some of these results are doubtful; see the notes after them."], "sort": "scission of its N–H bond", "lengths_at_its_top_Å": {"N–H, parting": 1.62}, "bader_charge_of_the_gas's_atoms_at_its_end_e": -0.78, "vibrations": "calculated", "log10_prefactor_per_second_at_400_C": 12.7, "notes_on_the_results": {"doubts": ["By r²SCAN+rVV10 at 400 °C its H could return within a second, so its rate holds only if that H is carried off.", "Its reaction energy is that of a lower form of the product, to which no way was calculated."]}}, "other_reactions": [{"equation": "aniline → C₆H₆N* + H*, by C–H scission"}]}, "SiOCH": {"cell": "1.45 nm², 109 atoms before the gas, 1×1 k-points and 540 eV", "whole_molecule": {"held_by": "1 hydrogen bond between its N and the face's H and 1 hydrogen bond between its H and the face's O", "shortest_distances_Å": {"its N to the face's H": 1.87, "its H to the face's O": 2.24}, "bader_charge_of_the_bound_molecule_e": 0.06, "binding_energy_eV": {"r²SCAN+rVV10": -0.93, "rev-vdW-DF2": -0.91, "optB88-vdW": -1.13, "HSE06-D3(BJ)": -1.05, "ωB97M-V": -0.98, "spread": "0.22 eV (24%)"}, "vibrations": "calculated", "desorption": {"log10_prefactor_per_second_at_400_C": 17.3, "log10_rate_constant_per_second": {"r²SCAN+rVV10": [9.7, 11.4, 12.5], "rev-vdW-DF2": [9.9, 11.6, 12.6], "optB88-vdW": [7.8, 9.9, 11.2], "HSE06-D3(BJ)": [8.5, 10.5, 11.7], "ωB97M-V": [9.2, 11.0, 12.2], "spread": [2.1, 1.7, 1.4]}}}, "fastest_reaction_by_r²SCAN+rVV10_at_400_C": {"equation": "OH* + aniline → NHPh* + H₂O", "sort": "condensation of its N–H with the face's O–H group", "lengths_at_its_top_Å": {"N–H, parting": 1.3, "Si–O, parting": 1.95, "H–O, forming": 1.21, "Si–N, forming": 1.84}, "reaction_energy_with_the_by_product_in_the_gas_eV": {"r²SCAN+rVV10": 0.24, "rev-vdW-DF2": 0.23, "optB88-vdW": 0.06, "HSE06-D3(BJ)": 0.08, "ωB97M-V": 0.11, "spread": "0.18 eV (75%)"}, "desorption_barrier_of_the_by_product_eV": {"r²SCAN+rVV10": 0.45, "rev-vdW-DF2": 0.4, "optB88-vdW": 0.45, "HSE06-D3(BJ)": 0.42, "ωB97M-V": 0.41, "spread": "0.05 eV (11%)"}, "vibrations": "calculated and estimated", "log10_prefactor_per_second_at_400_C": 11.9}, "other_reactions": [{"equation": "aniline → NHPh* + H*, by N–H scission, opening one of the face's Si–O bonds", "notes_on_the_results": {"doubts": ["At 400 °C its product mostly falls back."]}}]}}, "inhibitor_layers": {"Cu(111)": {"form": "a layer of C₆H₆N from aniline, held by N–Cu bonds (aniline → C₆H₆N* + ½ H₂)", "height_Å": 6.4, "bonds_to_the_face": {"N–Cu": {"for_each_molecule": 2.0, "mean_Å": 2.04}}, "share_of_the_face_hidden_from_above": 1.0, "widest_opening_from_above_Å": 0.1, "widest_opening_with_one_missing_Å": 1.8, "energy_of_adding_the_first_eV": {"r²SCAN+rVV10": -0.46, "rev-vdW-DF2": -0.1, "optB88-vdW": -0.18, "spread": "0.36 eV (78%)"}, "loss_by_NH₃": {"equation": "C₆H₆N* + NH₃ → aniline + NH₂*", "doubts": ["Some of these results are doubtful; see the notes after them."], "reaction_energy_with_the_by_product_in_the_gas_eV": {"r²SCAN+rVV10": 0.38, "rev-vdW-DF2": 0.26, "optB88-vdW": 0.44, "spread": "0.18 eV (47%)"}, "vibrations": "calculated", "log10_rate_per_molecule_per_second": {"r²SCAN+rVV10": [-3.5, -2.1, -1.1], "rev-vdW-DF2": [-3.8, -2.3, -1.3], "optB88-vdW": [-3.4, -2.0, -1.1], "spread": [0.4, 0.3, 0.2]}, "notes_on_the_results": {"doubts": ["The layer is crowded, in that its weakest molecule gains 0.6 eV less than a lone one in r²SCAN+rVV10. Any one molecule's loss can relieve that, so a fast loss may only thin the layer."]}}, "notes_on_the_results": {"doubts": ["At 200 °C, with the inhibitor at 100 Pa and what it gives off at 0.1 Pa, this layer's free energy is about 1.2 eV a cell above that of the clean face, by r²SCAN+rVV10 and a lone molecule's thermal terms. So it would fill only with more of the inhibitor, or less of that gas."]}}, "SiOCH": {"form": "a layer of C₆H₆N and H from aniline, held by N–Si bonds, in which each molecule has opened one of the face's own bonds (aniline → C₆H₆N* + H*)", "doubts": ["Some of these results are doubtful; see the notes after them."], "height_Å": 5.3, "bonds_to_the_face": {"N–Si": {"for_each_molecule": 1.0, "mean_Å": 1.73}}, "hydrogen_bonds": {"the face's O–H to its N": {"for_each_molecule": 0.2, "mean_Å": 1.81}}, "share_of_the_face_hidden_from_above": 0.88, "widest_opening_from_above_Å": 2.2, "widest_opening_with_one_missing_Å": 3.1, "face's_protons_left_in_the_cell": {"O–H": 8}, "energy_of_adding_the_first_eV": {"r²SCAN+rVV10": -0.95, "rev-vdW-DF2": -0.88, "optB88-vdW": -1.04, "HSE06-D3(BJ)": -1.04, "ωB97M-V": -0.98, "spread": "0.16 eV (17%)"}, "notes_on_the_results": {"doubts": ["By r²SCAN+rVV10 this form wouldn't be taken up in 100 s at 100 Pa and then stay for a second, between 100 and 300 °C, so the layer may not form.", "Its first molecule's energy is -0.95 eV in r²SCAN+rVV10, where the separate calculation of its reactions on the clean face gave -0.54, at another site or in another pose or cell.", "The layer with a hole lies 0.5 eV above the best packing of as many molecules, and one of its face's atoms is 3.3 Å from its place on the clean face. So the hole may be more reactive than a site that was never filled."]}}}, "precursor_on_a_full_layer": {"Cu(111)": {"note": "These take the layer as given, though r²SCAN+rVV10 doesn't show it to stay at 400 or 550 °C.", "cell": "1.48 nm², with 212 atoms in the slab and its layer, 2×2 k-points and a cutoff of 510 eV", "whole_molecule": {"held_by": "no bond or hydrogen bond, going by distances", "shortest_distances_Å": {"its Br to an inhibitor's H": 3.0}, "height_of_its_Ti_above_the_undisturbed_layer's_highest_heavy_atom_Å": 3.9, "bader_charge_of_the_bound_molecule_e": -0.18, "binding_energy_eV": {"r²SCAN+rVV10": -0.41, "rev-vdW-DF2": -0.39, "optB88-vdW": -0.55, "spread": "0.16 eV (39%)"}, "vibrations": "estimated", "desorption": {"log10_rate_constant_per_second": {"r²SCAN+rVV10": ["at once", "at once", "at once"], "rev-vdW-DF2": ["at once", "at once", "at once"], "optB88-vdW": [12.9, "at once", "at once"]}}}}, "SiOCH": "It wasn't calculated, since this layer isn't shown to stay at any of these temperatures, by any of the methods."}, "precursor_on_a_layer_with_one_molecule_missing": {"Cu(111)": {"note": "These take the layer as given, though r²SCAN+rVV10 doesn't show it to stay at 400 or 550 °C.", "cell": "1.48 nm², with 199 atoms in the slab and its layer, 2×2 k-points and a cutoff of 510 eV", "whole_molecule": {"held_by": "no bond or hydrogen bond, going by distances", "shortest_distances_Å": {"its Br to an inhibitor's H": 2.92}, "height_of_its_Ti_above_the_undisturbed_layer's_highest_heavy_atom_Å": 3.5, "bader_charge_of_the_bound_molecule_e": -0.16, "binding_energy_eV": {"r²SCAN+rVV10": -0.43, "rev-vdW-DF2": -0.4, "optB88-vdW": -0.59, "spread": "0.19 eV (44%)"}, "vibrations": "estimated", "desorption": {"log10_rate_constant_per_second": {"r²SCAN+rVV10": ["at once", "at once", "at once"], "rev-vdW-DF2": ["at once", "at once", "at once"], "optB88-vdW": [12.5, "at once", "at once"]}}}}, "SiOCH": "It wasn't calculated, since this layer isn't shown to stay at any of these temperatures, by any of the methods."}, "comparison": {"about": "These are calculated steps on ideal slabs, and no forecast of whether or where a film grows, even where the methods agree. A rule that we built on such steps called 22 of 50 published cases of selective deposition rightly (44%), where always saying “no selectivity” gets 25. What follows comes from the same states as the rates above. The precursor's uptake is how often an empty site gains it for at least a second. Where the bound molecule stays that long, every collision is assumed to count, less any that a calculated saddle before that state turns back. Otherwise it's the collisions times the chance of its likeliest reaction that leaves its central atom there. It has a range where a product can fall back or carry that atom off, or where the whole molecule, if it ignored its neighbours, would fill most sites but leaves within a second, as the further step that uses that state up takes a second or no time. Where r²SCAN+rVV10 has a by-product leave within that second, its calculated exit is the further step, and gives no range. By our own criterion the inhibitor stays where a lone molecule takes the layer's form within 100 s at 100 Pa, and then can't return to the gas within a second. A form that loses an H to a metal, or an acidic one to a bare metallic nitride's N or a metal's adsorbed O (whose hop to the metal is assumed), stays instead unless it's over 0.2 eV uphill in free energy, with that H adsorbed or gone as H₂ at 0.1 Pa, and always where we lack the H's energy. The layer is then taken to be complete, unless heat removes one of its molecules, or takes one over the top of a scission on a metal (other than a β hydrogen's), within a second, which may only thin it, and the precursor then has no rate. Nor has it where a form that wouldn't last crosses such a top, or loses one of two fragments other than H, sooner than it returns to the gas. Otherwise, where no form stays the surface is taken to be clean, though a few molecules may still break there, and where only another form does, whose layer wasn't calculated, the precursor has no rate. A layer is full by our own cut-off on what a further molecule gains, and a missing molecule's site is as it was before the inhibitor came. Further bonds, cross-links and reactions of a molecule's leftover ligands are left out, and only a few sorts of loss were searched. A form that has given off a by-product is assumed not to return, though on a hydroxylated oxide it might, by taking a neighbouring OH's proton.", "the_inhibitor's_fate": {"Cu(111)": {"note": "These leave out its decomposition, which has no calculated rate.", "r²SCAN+rVV10": ["stays only if its by-product can't return", "doesn't stay", "doesn't stay"], "rev-vdW-DF2": ["doesn't stay", "doesn't stay", "doesn't stay"], "optB88-vdW": ["doesn't stay", "doesn't stay", "doesn't stay"]}, "SiOCH": {"r²SCAN+rVV10": ["doesn't stay by the paths that were found", "doesn't stay", "doesn't stay"], "rev-vdW-DF2": ["doesn't stay by the paths that were found", "doesn't stay", "doesn't stay"], "optB88-vdW": ["doesn't stay by the paths that were found", "doesn't stay", "doesn't stay"], "HSE06-D3(BJ)": ["doesn't stay by the paths that were found", "doesn't stay", "doesn't stay"], "ωB97M-V": ["doesn't stay by the paths that were found", "doesn't stay", "doesn't stay"]}}, "log10_of_the_precursor's_uptake_on_Cu(111)_over_that_on_SiOCH": {"without the inhibitor": {"r²SCAN+rVV10": [4.0, "1.8 to 4.1", "-0.7 to 4.1"], "rev-vdW-DF2": ["0.1 to 4.6", "-2.5 to 4.6", "-4.2 to 4.5"], "optB88-vdW": ["-1.3 to 2.7", "-3.6 to 3.1", "-5.1 to 3.3"], "spread": [5.3, 5.4, 4.4]}}, "at_400_C": {"the inhibitor": "By r²SCAN+rVV10, on Cu(111) the inhibitor doesn't stay, and on SiOCH it doesn't stay.", "without the inhibitor": "By r²SCAN+rVV10, on Cu(111) the precursor is taken up by reacting (TiBr₄ → TiBr₃* + Br*), at about 10^2 s⁻¹, or at about 10^4 s⁻¹ if the whole molecule, which fills most sites but leaves within a second, is used up at once. On Cu(111) that uptake is an empty site's, but most sites hold the whole molecule, and so react at about 10^1 s⁻¹. On Cu(111) that reaction may have an easier way than the one that is given, so the rate may be too low. On SiOCH the precursor is taken up by reacting (O–H* + TiBr₄ → O–TiBr₃* + HBr), at about 10^0 s⁻¹. Its calculated uptake is at least tenfold faster on Cu(111) by r²SCAN+rVV10, but left undecided between the two by rev-vdW-DF2 and optB88-vdW."}}, "run_times": {"about": "Measured hours of all the calculations that this pair draws on, most of which other records share. A card is a GPU.", "programs": ["dft", "dft", "PET-MAD-S 1.6.0", "dft-python", "simple-dftd3 1.7"], "r²SCAN+rVV10": {"core_hours": 1074.03}, "rev-vdW-DF2": {"core_hours": 187.91}, "optB88-vdW": {"core_hours": 184.33}, "HSE06-D3(BJ)": {"core_hours": 11.38, "card_hours": 0.08}, "ωB97M-V": {"core_hours": 20.33, "card_hours": 0.16}, "searches, and other runs": {"core_hours": 580.1, "card_hours": 0.22}}}